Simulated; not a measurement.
{"formula": "MgAu2Ge", "space_group": "P2_1/m", "property": "relaxed structure and formation energy", "method": {"name": "r²SCAN", "program": "our DFT code", "known_error": "On alloys and other crystals with few anions or none in our tests, it missed measured formation enthalpies by 0.05 eV per atom and volumes by 1.5% on average. Its competing phases and elements may have used any of our builds. Put on one zero, their energies agreed within 0.13 meV per atom in nine of ten, but about one magnetic run in fifty ended in another state."}, "notes": ["The values with spin–orbit coupling rest on a further run, with no atom moved. All the others leave it out. In our tests on six compounds, our DFT code and VASP differed by 0.01 eV per atom on average in the coupling's effect on the formation energy.", "The hull is built from a list of measured and predicted phases of these elements, in the same method. Most of those were relaxed by a learned potential and then loosely by DFT, which in a few left the potential's cell as it was.", "In our tests the cohesive energies of 22 transition metals missed by 0.4 eV per atom on average, and a compound carries its elements' errors in proportion.", "The states at the Fermi level are averaged over about 0.1 eV.", "The formation energy is relative to hcp Mg, fcc Au and diamond Ge.", "Our list of phases has no other structure of this formula, so none was compared."], "values": {"formation_energy_eV_per_atom": -0.234, "energy_above_hull_meV_per_atom": 124, "cohesive_energy_eV_per_atom": 3.34, "band_gap_eV": 0.0, "states_at_fermi_level_per_eV_per_atom": 0.3, "unenhanced_sommerfeld_coefficient_mJ_per_K2_per_mol_of_atoms": 0.71, "density_g_per_cm3": 11.13, "volume_Å3_per_atom": 18.31, "magnetic_order": "none", "formation_energy_with_spin_orbit_eV_per_atom": -0.246, "band_gap_with_spin_orbit_eV": 0.0, "states_at_fermi_level_with_spin_orbit_per_eV_per_atom": 0.3, "dimensions_of_bonding": 3, "is_polar": false, "nearest_neighbours_Å": {"Au–Ge": 2.61, "Mg–Au": 2.89}, "neighbours": {"Mg": "8 Au at 2.89 to 2.92 Å and 3 Ge (1 at 3.13, 1 at 3.20 and 1 at 3.22 Å)", "Au": "3 Ge (1 at 2.61, 1 at 2.72 and 1 at 2.73 Å), 2 Au at 2.85 and 2.90 Å and 4 Mg at 2.89 to 2.92 Å", "Ge": "6 Au (2 at 2.61, 2 at 2.72 and 2 at 2.73 Å) and 3 Mg (1 at 3.13, 1 at 3.20 and 1 at 3.22 Å)"}, "shortest_distances_of_other_pairs_Å": {"Mg–Mg": 3.57, "Ge–Ge": 3.57}, "lowest_mixture_of_other_formulas": [{"formula": "Mg2Au3", "space_group": "I4/mmm", "share_of_atoms": 0.417, "formation_energy_eV_per_atom": -0.533, "structure_is_from": "Alexandria"}, {"formula": "MgAu3", "space_group": "Cmcm", "share_of_atoms": 0.333, "formation_energy_eV_per_atom": -0.408, "structure_is_from": "the Materials Project"}, {"formula": "Ge", "share_of_atoms": 0.25}], "energy_above_that_mixture_meV_per_atom": 124}, "structure": {"cell": {"a": 3.57, "b": 7.028, "c": 6.082, "beta": 106.26}, "sites": [["Mg", "2e", 0.0309, 0.25, 0.0633], ["Au", "4f", 0.3855, 0.044, 0.7617], ["Ge", "2e", 0.7628, 0.25, 0.5115]], "relaxed_in": "r²SCAN", "before_relaxation": {"source": "a calculated one from the Alexandria database", "space_group": "P2_1/m", "cell": {"a": 3.459, "b": 6.963, "c": 6.456, "beta": 103.92}, "sites": [["Mg", "2e", 0.0259, 0.25, 0.0571], ["Au", "4f", 0.3961, 0.0375, 0.7694], ["Ge", "2e", 0.7754, 0.25, 0.5134]]}}, "notes_on_the_results": {"notes": ["DFT reaches this structure both by itself and after a learned potential has taken the relaxation's first steps. No distortion of lower symmetry was looked for, except any that an order of spins or orbitals brings, so the crystal may be unstable against one.", "No lower state came from starting with parallel spins."]}, "run_times": {"relaxation_and_ground_state": ["The learned potential PET-MAD, first guess at the structure, which DFT may not use (8 atoms): 16 s on 4 vCPUs (AMD EPYC).", "Our DFT code, r²SCAN single point, 8 runs (8 atoms): from 11 s (60 k-points, spin-polarised) to 54 s (240 k-points, spin-polarised, light settings) on 4 vCPUs (Intel Xeon), summing to 3.8 min.", "Our DFT code, r²SCAN relaxation, 4 runs (8 atoms): from 11 s (264 k-points, 9 steps) to 28 s (624 k-points, 10 steps) on 16 vCPUs (AMD EPYC), summing to 80 s.", "Our DFT code, r²SCAN relaxation (8 atoms, 96 k-points, 5 steps): 15 s on 4 vCPUs (Intel Xeon).", "Our DFT code, r²SCAN single point with band energies (8 atoms, 320 k-points, bands at 444 k-points): 10 s on 16 vCPUs (AMD EPYC).", "Our DFT code, r²SCAN single point with density of states (8 atoms, 128 k-points, 1,024-point k-mesh for the density of states): 11 s on 16 vCPUs (Intel Xeon).", "Our DFT code, r²SCAN+SOC single point with density of states (8 atoms, 128 k-points, 1,024-point k-mesh for the density of states): 19 s on 16 vCPUs (AMD EPYC).", "Together these used 49 vCPU-minutes."]}}